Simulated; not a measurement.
{"material": "amorphous Ge₁₅Se₇₇Te₈", "family": "selector and phase-change alloys", "design": {"base": "Se", "second": "Ge", "second_percent": 15, "third": "Te", "third_percent": 8, "fourth": null, "fourth_percent": 0}, "nominal_atomic_percent": {"Ge": 15.0, "Se": 77.0, "Te": 8.0}, "method": "A learned potential (a NEP) cooled 6 melts of about 100 atoms (starting temperature 1200 K) at 0.7 K/ps, under 0.3 GPa, and another, PET-MAD, annealed them. r²SCAN+rVV10 then relaxed each glass's atoms and volume at 0 K. The melts were cooled under a load, which was chosen to bring six trial glasses near their measured densities. So fast a quench leaves more disorder than a real glass has, and the composition may really crystallise or unmix. VASP then calculated the cells in r²SCAN+rVV10 at one k-point, without spin. A cell counts as relaxed if no force is over 0.15 eV/Å. A learned potential proposes how the ions follow a strain or a field, and directions in which it slides are pinned. That can leave one cell's modulus a fifth too high. The moduli are Voigt's averages, an upper bound. Neighbours are counted within 0.4 Å of the sum of their covalent radii but not across four-membered rings, and their means are over the atoms. The mean bond length averages each kind of bond's median. The formation energy is from the elements' crystals and molecules, whose runs had their own cutoff and k-meshes, with no correction. The electrons' responses are plain r²SCAN's. The spectrum is of independent electrons on a finer mesh, with the empty bands raised by HSE06's shift. Tauc's line is fitted where α is 100,000 to 400,000 per cm. The index is at 1550 nm, from that spectrum alone. The index leaves out the defects' absorption, below the Tauc gap or under 0.25 eV in r²SCAN. A nearly gapless cell's index can be a fifth from the others'.", "check_against_measurements": {"summary": "Against measurements on chalcogenide films and glasses, this method's mean error, and its root-mean-square error in a change, were: density 3% low and 4% (32 cases, and 1 with no value); Young's modulus 14% low and 20% (32 cases); index 7% high and 11% (18 cases); dielectric constant κ 4% high and 24% (8 cases, and 2 with no value); Tauc gap 22% low and 29% (27 cases). Over amorphous materials of all sorts, they were 1% high and 2% for 50 bond lengths, and 1% high and 13% for 53 coordination numbers. Between like materials the Tauc gap did no better than predicting no change. There were too few cases to judge dielectric constant κ. No formation energy or thermal conductivity was compared.", "properties": {"density": {"bar": "met", "least_change_taken_as_resolved": "10%"}, "Young's modulus": {"bar": "missed, with an error in a change of 20%, against a bar of 13% and 44% for predicting no change", "least_change_taken_as_resolved": "22%"}, "refractive index": {"bar": "missed, with an error in a change of 11%, against a bar of 3.5% and 22% for predicting no change", "least_change_taken_as_resolved": "13%"}, "mean bond length": {"bar": "missed, with an error in a change of 2.7% among films, against a bar of 2% and 22% for predicting no change", "least_change_taken_as_resolved": "4%"}, "mean coordination number": {"bar": "missed, with an error in a change of 13% (15% among films), against a bar of 10% and 69% for predicting no change", "least_change_taken_as_resolved": "17%"}}, "failed": {"Tauc gap, between like materials": "an error in a change of 29%, against a bar of 9% and 24% for predicting no change"}}, "remarks": ["Tauc's line is fitted to the cells' mean r²SCAN spectrum of independent electrons, raised by that much, where α is 100,000 to 400,000 cm⁻¹."], "density_g_per_cm3": {"mean": 4.372, "standard_error": 0.018, "cells": 6}, "youngs_modulus_gpa": {"mean": 14.414, "standard_error": 0.869, "cells": 6}, "refractive_index": {"mean": 2.704, "standard_error": 0.026, "cells": 4}, "static_dielectric_constant": {"mean": 10.832, "standard_error": 0.691, "cells": 4}, "tauc_gap_ev": {"mean": 1.418, "standard_error": 0.05, "cells": 4}, "mean_coordination": {"mean": 2.327, "standard_error": 0.008, "cells": 6}, "mean_bond_length_angstrom": {"mean": 2.407, "standard_error": 0.001, "cells": 6}, "formation_energy_ev_per_atom": {"mean": -0.044, "standard_error": 0.002, "cells": 6}, "reuss_lower_bound_on_youngs_modulus_gpa": 13.277, "neighbours": {"Ge": {"Se": {"number": 3.944, "median_distance_angstrom": 2.387}, "Te": {"number": 0.056, "median_distance_angstrom": 2.635}}, "Se": {"Ge": {"number": 0.768, "median_distance_angstrom": 2.387}, "Se": {"number": 1.03, "median_distance_angstrom": 2.36}, "Te": {"number": 0.212, "median_distance_angstrom": 2.576}}, "Te": {"Ge": {"number": 0.104, "median_distance_angstrom": 2.635}, "Se": {"number": 2.042, "median_distance_angstrom": 2.576}, "Te": {"number": 0.083, "median_distance_angstrom": 2.791}}}, "spectrum": {"note": "Near and below the gap it includes the defect states that so fast a quench leaves.", "photon_energy_ev": [0.4, 0.9, 1.4, 1.9, 2.4, 2.9, 3.4, 3.9, 4.4], "epsilon_2": [0.0, 0.0, 0.43, 1.529, 4.156, 6.42, 7.651, 7.763, 6.724]}, "notes_on_the_results": {"remarks": ["HSE06's highest filled and lowest empty levels at Γ, which may be a defect's, lie 0.93, 1.78, 1.48, 1.42 eV apart in the cells. It puts the six levels on each side of the gap 0.56 eV further apart, on average, than r²SCAN does.", "The cells' own indices are 2.667, 2.696, 2.779, 2.673, and those cells' mean density is 4.374 g/cm³."]}, "run_times": ["melt and quench on a learned NEP in LAMMPS, and an anneal on PET-MAD-S 1.6, 6 runs (100 atoms): 1,190 to 1,792 s each on 4 vCPUs (AMD EPYC).", "r²SCAN+rVV10 relaxation in VASP, 6 runs (100 atoms): 423 to 3,025 s each on 16 vCPUs (AMD EPYC).", "r²SCAN response to a field in VASP, 4 runs (100 atoms): 1,415 to 4,266 s each on 16 vCPUs (AMD EPYC, Intel Xeon).", "r²SCAN+rVV10 force constants in VASP, 4 runs (100 atoms): 511 to 1,126 s each on 16 vCPUs (AMD EPYC).", "r²SCAN+rVV10 elastic constants in VASP, 6 runs (100 atoms): 957 to 2,057 s each on 16 vCPUs (AMD EPYC).", "HSE06 levels in VASP, 4 runs (100 atoms): 224 to 359 s each on 16 vCPUs (AMD EPYC).", "r²SCAN optical spectrum in VASP, 4 runs (100 atoms): 548 to 1,054 s each on 16 vCPUs (AMD EPYC, Intel Xeon)."]}